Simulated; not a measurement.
{"series": "Capture at the (-2/-3) level of N_O in Hf₀.₅Zr₀.₅O₂ in hafnia's polar orthorhombic form, with Hf and Zr in alternate (001) planes, alone and with a neighbouring defect", "what_changes": "the neighbour", "about": "These values are gathered from the members' own records, and the series may have further members that aren't given here. A pair of members is compared in the methods that have both. The methods disagree on it if two put it in opposite orders, each by more than any stated margin, and it's otherwise too close to tell if one is within that margin. Signs are counted likewise. A percentage is null where the mean size is within the margin. Agreement between methods doesn't show that they're right.", "quantities": [{"quantity": "the level above the valence band, in eV", "methods_and_checks": ["DFT, in supercells of 120 to 224 sites, with the screened hybrid HSE06, r²SCAN with 1/ε∞ of exact exchange (DD-r²SCAN), the middle-range hybrid HISS and plain r²SCAN. Each has its own band edges and its own curves, along the line between the two charges' minima. A small v is a vacancy. HSE06's levels passed their lab check, missing 55 measured ones, mostly in Si, Ge and GaN, by 0.13 eV on average (10% of the gap), while HISS's and r²SCAN's failed it. HSE06's differences within a host missed by 0.14 eV, nearly their own mean size, its only three in oxides were about 0.4 eV too shallow, and no gate oxide or silicon nitride was checked."], "members": [{"member": "C_O–N_O", "note": "It lies on site 3 of O's 4 kinds (2 Hf and 2 Zr at a mean 2.19 Å in the crystal) and site 4 of O's 4 kinds (2 Hf and 2 Zr at a mean 2.19 Å in the crystal). -2 is never the stable charge. Its own record has further notes.", "HSE06": 3.26, "DD-r²SCAN": 3.71, "HISS": 3.96, "r²SCAN": 2.56}, {"member": "Mg_Hf–N_O", "note": "It lies on site 4 of O's 4 kinds (2 Hf and 2 Zr at a mean 2.19 Å in the crystal). -2 is never the stable charge. Its own record has further notes.", "HSE06": 2.43, "DD-r²SCAN": 2.89, "HISS": 3.14, "r²SCAN": 1.73}, {"member": "N_O–Ti_Hf", "note": "It lies on site 3 of O's 4 kinds (2 Hf and 2 Zr at a mean 2.19 Å in the crystal). Its own record has further notes. It's outside the gap in r²SCAN.", "HSE06": 5.45, "DD-r²SCAN": 5.75, "HISS": 6.04, "r²SCAN": 4.55}, {"member": "N_O–Sr_Hf", "note": "It lies on site 4 of O's 4 kinds (2 Hf and 2 Zr at a mean 2.19 Å in the crystal). -2 is never the stable charge. Its own record has further notes.", "HSE06": 2.54, "DD-r²SCAN": 3.01, "HISS": 3.27, "r²SCAN": 1.82}, {"member": "N_O–Ta_Hf", "note": "It lies on site 3 of O's 4 kinds (2 Hf and 2 Zr at a mean 2.19 Å in the crystal). -3 is never the stable charge. It's outside the gap in r²SCAN.", "HSE06": 5.34, "DD-r²SCAN": 5.72, "HISS": 6.07, "r²SCAN": 4.51}, {"member": "N_O–W_Hf", "note": "It lies on site 3 of O's 4 kinds (2 Hf and 2 Zr at a mean 2.19 Å in the crystal). -2 is never the stable charge. Its own record has further notes.", "HSE06": 5.07, "DD-r²SCAN": 5.53, "HISS": 5.97, "r²SCAN": 4.16}], "agreement": {"margin": 0.03, "all methods": {"on_each_member's_sign": {"agree": 6, "disagree": 0}, "on_each_pair's_order": {"agree": 14, "disagree": 0, "too_close_to_tell": 1}}, "DD-r²SCAN against HSE06": {"on_each_member's_sign": {"agree": 6, "disagree": 0}, "on_each_pair's_order": {"agree": 14, "disagree": 0, "too_close_to_tell": 1}, "mean_difference": 0.42, "mean_absolute_difference_as_percent_of_the_mean_size": 10.5, "mean_absolute_difference_in_changes_between_members_as_percent_of_their_mean_size": 4.3}, "HISS against HSE06": {"on_each_member's_sign": {"agree": 6, "disagree": 0}, "on_each_pair's_order": {"agree": 14, "disagree": 0, "too_close_to_tell": 1}, "mean_difference": 0.727, "mean_absolute_difference_as_percent_of_the_mean_size": 18.1, "mean_absolute_difference_in_changes_between_members_as_percent_of_their_mean_size": 6.6}, "r²SCAN against HSE06": {"on_each_member's_sign": {"agree": 6, "disagree": 0}, "on_each_pair's_order": {"agree": 15, "disagree": 0}, "mean_difference": -0.793, "mean_absolute_difference_as_percent_of_the_mean_size": 19.8, "mean_absolute_difference_in_changes_between_members_as_percent_of_their_mean_size": 7.0}}}, {"quantity": "the mean of the two charges' relaxation energies, in eV", "methods_and_checks": ["DFT, in supercells of 120 to 224 sites, with the screened hybrid HSE06, r²SCAN with 1/ε∞ of exact exchange (DD-r²SCAN), the middle-range hybrid HISS and plain r²SCAN. Each has its own band edges and its own curves, along the line between the two charges' minima. A small v is a vacancy. These missed their lab check: 20 in HSE06, mostly in GaN, were too large by 0.17 eV on average (53% of their mean), as an offset and not a factor, though changes within a host were good to 28%."], "members": [{"member": "C_O–N_O", "note": "It lies on site 3 of O's 4 kinds (2 Hf and 2 Zr at a mean 2.19 Å in the crystal) and site 4 of O's 4 kinds (2 Hf and 2 Zr at a mean 2.19 Å in the crystal). -2 is never the stable charge. Its own record has further notes.", "DD-r²SCAN": 1.05, "r²SCAN": 0.95}, {"member": "Mg_Hf–N_O", "note": "It lies on site 4 of O's 4 kinds (2 Hf and 2 Zr at a mean 2.19 Å in the crystal). -2 is never the stable charge. Its own record has further notes.", "HSE06": 1.21, "DD-r²SCAN": 1.26, "HISS": 1.34, "r²SCAN": 1.09}, {"member": "N_O–Ti_Hf", "note": "It lies on site 3 of O's 4 kinds (2 Hf and 2 Zr at a mean 2.19 Å in the crystal). Its own record has further notes. HSE06's and r²SCAN's rest on an extended curve.", "DD-r²SCAN": 0.91, "HISS": 1.03, "r²SCAN": 0.62}, {"member": "N_O–Sr_Hf", "note": "It lies on site 4 of O's 4 kinds (2 Hf and 2 Zr at a mean 2.19 Å in the crystal). -2 is never the stable charge. Its own record has further notes.", "HSE06": 1.12, "DD-r²SCAN": 1.16, "HISS": 1.23}, {"member": "N_O–Ta_Hf", "note": "It lies on site 3 of O's 4 kinds (2 Hf and 2 Zr at a mean 2.19 Å in the crystal). -3 is never the stable charge. HSE06's and r²SCAN's rest on an extended curve.", "HSE06": 0.98, "DD-r²SCAN": 1.01, "HISS": 1.05, "r²SCAN": 0.93}, {"member": "N_O–W_Hf", "note": "It lies on site 3 of O's 4 kinds (2 Hf and 2 Zr at a mean 2.19 Å in the crystal). -2 is never the stable charge. Its own record has further notes. HSE06's, DD-r²SCAN's, HISS's and r²SCAN's rest on an extended curve.", "HSE06": 1.25, "DD-r²SCAN": 1.27, "HISS": 1.26, "r²SCAN": 1.25}]}, {"quantity": "the classical barrier to capturing an electron, in eV, where the level is in the gap and the curves give one under 2.5", "methods_and_checks": ["DFT, in supercells of 120 to 224 sites, with the screened hybrid HSE06, r²SCAN with 1/ε∞ of exact exchange (DD-r²SCAN), the middle-range hybrid HISS and plain r²SCAN. Each has its own band edges and its own curves, along the line between the two charges' minima. A small v is a vacancy. These missed their lab check: half of 16 in HSE06 were 0.12 to 2.3 eV where the measured activation energy is under 0.09, so a high one doesn't show that the real capture is slow."], "members": [{"member": "C_O–N_O", "note": "It lies on site 3 of O's 4 kinds (2 Hf and 2 Zr at a mean 2.19 Å in the crystal) and site 4 of O's 4 kinds (2 Hf and 2 Zr at a mean 2.19 Å in the crystal). -2 is never the stable charge. Its own record has further notes."}, {"member": "Mg_Hf–N_O", "note": "It lies on site 4 of O's 4 kinds (2 Hf and 2 Zr at a mean 2.19 Å in the crystal). -2 is never the stable charge. Its own record has further notes."}, {"member": "N_O–Ti_Hf", "note": "It lies on site 3 of O's 4 kinds (2 Hf and 2 Zr at a mean 2.19 Å in the crystal). Its own record has further notes.", "DD-r²SCAN": 0.03, "HISS": 0.08}, {"member": "N_O–Sr_Hf", "note": "It lies on site 4 of O's 4 kinds (2 Hf and 2 Zr at a mean 2.19 Å in the crystal). -2 is never the stable charge. Its own record has further notes."}, {"member": "N_O–Ta_Hf", "note": "It lies on site 3 of O's 4 kinds (2 Hf and 2 Zr at a mean 2.19 Å in the crystal). -3 is never the stable charge.", "DD-r²SCAN": 0.05}, {"member": "N_O–W_Hf", "note": "It lies on site 3 of O's 4 kinds (2 Hf and 2 Zr at a mean 2.19 Å in the crystal). -2 is never the stable charge. Its own record has further notes. HSE06's, DD-r²SCAN's and r²SCAN's rest on an extended curve.", "HSE06": 0.09, "DD-r²SCAN": 0.03}]}, {"quantity": "the classical barrier to capturing a hole, in eV, where the level is in the gap and the curves give one under 2.5", "methods_and_checks": ["DFT, in supercells of 120 to 224 sites, with the screened hybrid HSE06, r²SCAN with 1/ε∞ of exact exchange (DD-r²SCAN), the middle-range hybrid HISS and plain r²SCAN. Each has its own band edges and its own curves, along the line between the two charges' minima. A small v is a vacancy. These missed their lab check: half of 16 in HSE06 were 0.12 to 2.3 eV where the measured activation energy is under 0.09, so a high one doesn't show that the real capture is slow."], "members": [{"member": "C_O–N_O", "note": "It lies on site 3 of O's 4 kinds (2 Hf and 2 Zr at a mean 2.19 Å in the crystal) and site 4 of O's 4 kinds (2 Hf and 2 Zr at a mean 2.19 Å in the crystal). -2 is never the stable charge. Its own record has further notes. HSE06's, DD-r²SCAN's, HISS's and r²SCAN's rest on an extended curve."}, {"member": "Mg_Hf–N_O", "note": "It lies on site 4 of O's 4 kinds (2 Hf and 2 Zr at a mean 2.19 Å in the crystal). -2 is never the stable charge. Its own record has further notes. HSE06's and r²SCAN's rest on an extended curve."}, {"member": "N_O–Ti_Hf", "note": "It lies on site 3 of O's 4 kinds (2 Hf and 2 Zr at a mean 2.19 Å in the crystal). Its own record has further notes. HSE06's is over 2.5."}, {"member": "N_O–Sr_Hf", "note": "It lies on site 4 of O's 4 kinds (2 Hf and 2 Zr at a mean 2.19 Å in the crystal). -2 is never the stable charge. Its own record has further notes. HSE06's and HISS's rest on an extended curve."}, {"member": "N_O–Ta_Hf", "note": "It lies on site 3 of O's 4 kinds (2 Hf and 2 Zr at a mean 2.19 Å in the crystal). -3 is never the stable charge. HSE06's is over 2.5."}, {"member": "N_O–W_Hf", "note": "It lies on site 3 of O's 4 kinds (2 Hf and 2 Zr at a mean 2.19 Å in the crystal). -2 is never the stable charge. Its own record has further notes. HSE06's is over 2.5."}]}]}